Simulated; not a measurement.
{"formula": "C9H9ClN2O2", "space_group": "P-1", "property": "band gap", "method": {"name": "HSE06, without phonons or spin–orbit coupling, but for the values that name the coupling", "program": "dft", "known_error": ""}, "notes": ["HSE06's band edges were sought on its k-mesh, at points where the ground state's bands lie at or near their edges, and where its own levels pointed to a narrower gap. So a place that symmetry doesn't fix is usually taken from those bands, and is only rough.", "Coordinates of k are in the reciprocal axes of the conventional cell."], "structure": {"cell": {"a": 6.885, "b": 7.263, "c": 9.334, "alpha": 69.37, "beta": 88.15, "gamma": 88.46}, "sites": [["C", "2i", 0.0969, 0.0952, 0.2944], ["C", "2i", 0.1671, 0.1407, 0.1377], ["C", "2i", 0.1941, 0.3359, 0.042], ["C", "2i", 0.2257, -0.0003, 0.0725], ["C", "2i", 0.2408, 0.4341, 0.5665], ["C", "2i", 0.2623, 0.3843, 0.8927], ["C", "2i", 0.2847, 0.226, 0.8338], ["C", "2i", 0.341, 0.5815, 0.8211], ["C", "2i", 0.3738, 0.0965, 0.6328], ["H", "2i", 0.1002, 0.9387, 0.3691], ["H", "2i", 0.1388, 0.5144, 0.6149], ["H", "2i", 0.1694, 0.3898, 0.4815], ["H", "2i", 0.1707, 0.4502, 0.0908], ["H", "2i", 0.252, 0.0181, 0.6104], ["H", "2i", 0.2922, 0.6859, 0.8783], ["H", "2i", 0.3609, 0.5301, 0.5112], ["H", "2i", 0.4563, 0.1629, 0.5261], ["H", "2i", 0.4637, -0.0082, 0.7184], ["O", "2i", 0.0349, 0.2203, 0.3451], ["O", "2i", 0.4607, 0.6304, 0.7159], ["N", "2i", 0.2807, 0.0362, 0.9307], ["N", "2i", 0.307, 0.255, 0.6851], ["Cl", "2i", 0.2256, 0.751, 0.1879]], "relaxed_in": "r²SCAN+rVV10", "starting_structure": "a measured one from the Crystallography Open Database"}, "values": {"band_gap_eV": 3.38, "gap_type": "indirect", "valence_top_at": "zone-boundary point k = (0, 0.5, 0)", "conduction_bottom_at": "zone-boundary point k = (0.5, 0, 0)", "least_direct_gap_eV": 3.47, "least_direct_gap_at": "near k = (−0.38, 0.15, 0.03)", "band_gap_with_spin_orbit_eV": 3.38}, "ground_state": {"method": "r²SCAN+rVV10", "program": "dft", "energy_above_hull_meV_per_atom": 315, "band_gap_eV": 2.61, "magnetic_order": "none"}, "notes_on_the_results": {"notes": ["Spin–orbit coupling doesn't change the gap in r²SCAN on this structure, and so is taken not to change HSE06's.", "The remaining notes are on the crystal's structure and ground state.", "Its volume ends 7% smaller than in the measured structure from which it began. The calculation leaves out thermal and zero-point expansion."]}, "run_times": {"this_property": ["HSE06 single point with band energies (46 atoms, 24 k-points, bands at 7 k-points): 27 s on 32 vCPUs (AMD EPYC).", "r²SCAN single point, 2 runs (46 atoms): 5 s (24 k-points) and 9 s (96 k-points) on 16 vCPUs (AMD EPYC).", "r²SCAN single point with band energies, 3 runs (46 atoms, 24 k-points): from 9 s (bands at 45 k-points) to 18 s (bands at 107 k-points) on 16 vCPUs (AMD EPYC), summing to 44 s.", "r²SCAN+SOC single point with band energies (46 atoms, 24 k-points, with a search for the band edges over many further k-points): 21 s on 16 vCPUs (AMD EPYC).", "Together these used 35 vCPU-minutes.", "Of these, the runs added for a study of the band edges with spin–orbit coupling (methods run: r²SCAN, r²SCAN+SOC) used 21 vCPU-minutes.", "A calculation may also rest on runs that weren't added for it."]}}